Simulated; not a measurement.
{"reaction": "[Sn(C₂O₄)(OH)₂(H₂O)₂] + 2 H⁺ + 2 e⁻ ⇌ [Sn(C₂O₄)(H₂O)₂] + 2 H₂O", "what": "Reduction of Sn(IV) with 1 × oxalate, at a net charge of 0, to Sn(II), with a proton for each electron", "ligand": {"name": "oxalate", "as_a_neutral_molecule": "C₂H₂O₄", "SMILES_without_its_movable_protons,_and_with_its_donors_numbered": "[O-:1]C(=[O:2])C([O-:3])=[O:4]"}, "about": "An equilibrium in water at 25 °C and infinite dilution, of the sort that decides what wet etches, cleans and polishes dissolve and keep in solution. A complex here has one central atom, and is given in its lowest form found, with whatever number of bound waters that has. Ions and ligands are crossed to fill series, so many of these species would really precipitate, polymerise or react further, or form too slowly to be seen, and none of that is considered.", "series": ["Reduction of M(IV) with 1 × oxalate, at a net charge of 0, to M(II), with a proton for each electron", "Reduction of Sn(IV) with 1 × L, at a net charge of 0, to Sn(II), with a proton for each electron", "Reduction of Sn(IV) with n × oxalate, at a net charge of 0, to Sn(II), with a proton for each electron", "Reduction of Sn(IV) with 1 × oxalate, at a net charge of q, to Sn(II), with a proton for each electron"], "method": {"solvent": "There are two models of the water, both inside a continuum. The fuller one gives each solute 12 explicit outer waters, beyond any that are bound to its centre. The other has no outer waters. The continuum has no hydrogen bonds, and hydrates small or highly charged ions too weakly, so without outer waters a reaction that neutralises charge is often too favourable by many powers of ten.", "structures": "The learned potential OrbMol-v2, with a cheap continuum and corrections from DFT, searched the number of bound waters, the donors, the protons' places, the shape and the conformation. The lowest forms were then relaxed in B3LYP-D4 by PySCF, in C-PCM water with SMD's radii, with def2-SVP on H to F, def2-TZVP on heavier atoms (less the main groups' f functions), and diffuse functions on N, chalcogens and halogens. They were ranked by their free energy in ωB97M-V, the main method, less 8 kJ/mol for each bound water, which is our estimate of its gain from outer waters. The lowest was given outer waters, as were any close second and any likely form with one or two more bound waters, which may last only among outer ones. The lowest of those was then taken, by that method and the potential's vibrations, or by DFT's own where those were in doubt. It's used in every method. The model with no outer waters uses the form from which that cluster was begun, which needn't be its own lowest. Except under its clusters, a species is described below as it is with no outer waters.", "outer_waters": "The learned potential searched about 250 arrangements of the outer waters on that form, and B3LYP-D4 relaxed the whole of the likeliest cluster in which the solute keeps its protons and ligands. Its vibrations are from one-sided differences of DFT's forces, less the potential's estimate of their anharmonic error. A solute X has the chemical potential of X(H₂O)₁₂, less that of (H₂O)₁₂ at a twelfth of the liquid's concentration. One minimum so stands for the liquid's many arrangements. Bound waters may come off as it relaxes, which leaves more than 12 outer ones, and those further ones are subtracted at water's own chemical potential. The solute's conformation isn't searched again among the waters, so it may keep an inner hydrogen bond that they would really open. A free ligand, or an ion with only water's ligands, usually has the mean of two or three independent searches. Any CCSD(T) value with outer waters is ωB97M-V's, plus what CCSD(T) changes in the reaction without them, in which each proton is for this counted as H₃O⁺ less H₂O. There is none if a species has another form among the waters.", "free_energies": "All methods share the terms for nuclear motion: a rigid rotor with B3LYP-D4's unscaled harmonic vibrations, from differences of its forces, with Grimme's free-rotor entropy for modes under about 100 cm⁻¹. Small imaginary wavenumbers, which waters' nearly free turns often give, count as real. The terms include the spin's multiplicity and the symmetry number, which for a complex and its clusters is that of its donors on the nearest ideal polyhedron, halved if it's chiral and its ligand isn't. A linear complex has the whole molecule's, if that is larger. Other forms, conformers and orbital degeneracy aren't counted. Solutes are at 1 mol/L, and water is the pure liquid.", "energies": "Final energies are single points by PySCF, in the def2-TZVPD basis with density fitting, in SMD's continuum of water at 25 °C, with SMD18's radii for Br and I and at least 2 Å for each metal. Elements past Kr have def2's scalar-relativistic core potentials, and there is no other relativity, no spin–orbit coupling and no counterpoise correction. The second continuum is C-PCM, with 1.2 times the van der Waals radii (1.32 Å for H, and at least 2.4 Å for metals) and no surface tensions. The values in a vacuum are on the same structures. There most ions with two or more negative charges don't bind their last electrons, which only the basis holds in. CCSD(T) is a composite estimate of its basis limit in a vacuum, with ωB97M-V's solvation energy added: Hartree–Fock in quadruple zeta, MP2's correlation extrapolated from triple and quadruple zeta (both by PySCF), and Psi4's DLPNO-CCSD(T) less its local MP2 in triple zeta, with its normal cut-offs, but for a tight one on pairs and looser ones on triples. The bases are jun-cc-pV(n+d)Z for H, B to F and Al to Cl, cc-pwCVnZ for the d block, and aug-cc-pwCVnZ less its highest diffuse shell for the heavier p block, with core potentials from Cu on. The d block's outer cores and the heavier p block's d shells are correlated, and other cores are frozen. On 14 small reactions of ours, the local approximation was 0.014 eV (0.6% of their mean size) from canonical CCSD(T) on average, and at most 0.04 eV (3%), and bound every complex a little too weakly.", "water": "With outer waters, a water molecule's chemical potential is the step from (H₂O)₁₂ to (H₂O)₁₃, by the means of about 16 searches of each. Without them, it's that of one molecule in the continuum, at 55.34 mol/L.", "electrons": "The electron is at the standard hydrogen electrode, with H₂ gas at 1 bar calculated in the same method.", "properties": "Charges, spins and Wiberg's bond orders are of ωB97M-V's orbitals in SMD, in intrinsic atomic orbitals that are built on the free atoms' Hartree–Fock orbitals. The frontier levels are that calculation's too, where the lowest empty one is often a diffuse state, and the dipole is about the centre of mass.", "tests": "Of 464 species that were searched again with twice the starts, 13 came out over 14 kJ/mol lower with outer waters, which is 2.5 powers of ten in a constant, and 13 as much higher. The largest fall was 25 kJ/mol. Of 925 searches of outer waters on ions that had several, 1 ended over 25 kJ/mol above their middle one, or the lower of two. Such a stray is left out, but wouldn't be noticed in a complex with a ligand, which nearly always has only one. In 189 reactions with no outer waters, ωB97M-V/def2-QZVPPD was 2.9 kJ/mol from the main method on average (4.2% of their free energies' mean size). In 189 reactions with no outer waters, ωB97M-V by Psi4 was 0.9 kJ/mol from the main method on average (1.3% of their free energies' mean size).", "runs": "The runs below include those on rival forms, whose warnings needn't apply to the forms that are used."}, "results": [{"model": "with 12 outer waters", "equation": "[Sn(C₂O₄)(OH)₂(H₂O)₂] + 2 H⁺ + 2 e⁻ ⇌ [Sn(C₂O₄)(H₂O)₂] + 2 H₂O", "known_error": "Against 76 potentials that were measured, or follow from measured constants, ωB97M-V's values with 12 outer waters were 0.20 V off on average (34% of their mean size), with a mean error of +0.12. The other methods' average misses were: PBE0-D3(BJ) 0.19, r²SCAN-D4 0.31, CCSD(T) 0.08 (on 12). Between like-charged cases that differ only in the ion or the ligand, the 104 changes were off by 35% of their measured mean size, and 96% of the 83 of 0.2 V or more had the right sign. Within one oxidation state, the 46 changes were off by 14% of their measured mean size, and 100% of the 35 of 0.2 V or more had the right sign. The check of ωB97M-V, whose marks were 0.3 V, 50% and 85%, was passed. For the 4 with this case's charges, the mean error was +0.08. For the 4 with this ion, the mean error was −0.08. Too few have this ligand to give an error for those.", "scatter": "Independent searches of one solute's outer waters scatter by about 6 kJ/mol, which here is a standard deviation of about 0.04 in the value.", "standard potential against the hydrogen electrode, in V": {"ωB97M-V": 0.16, "PBE0-D3(BJ)": 0.25, "r²SCAN-D4": 0.07, "CCSD(T)": 0.1}, "agreement": "The 4 methods agree in sign, and span 0.18, or 112% of ωB97M-V's value. They share the structures and the model of the water, whose errors aren't in that spread."}, {"model": "with no outer waters", "equation": "[Sn(C₂O₄)(OH)₂(H₂O)₂] + 2 H⁺ + 2 e⁻ ⇌ [Sn(C₂O₄)(H₂O)₂] + 2 H₂O", "known_error": "Against 76 potentials that were measured, or follow from measured constants, ωB97M-V's values with no outer waters were 0.47 V off on average (83% of their mean size), with a mean error of +0.43. The other methods' average misses were: PBE0-D3(BJ) 0.36, r²SCAN-D4 0.27, LC-ωPBE-D3(BJ) 0.44, CCSD(T) 0.29 (on 12). Between like-charged cases that differ only in the ion or the ligand, the 104 changes were off by 29% of their measured mean size, and 99% of the 83 of 0.2 V or more had the right sign. Within one oxidation state, the 46 changes were off by 18% of their measured mean size, and 100% of the 35 of 0.2 V or more had the right sign. The check of ωB97M-V, whose marks were 0.3 V, 50% and 85%, was missed. For the 4 with this case's charges, the mean error was +0.25. For the 4 with this ion, the mean error was +0.70. Too few have this ligand to give an error for those.", "standard potential against the hydrogen electrode, in V": {"ωB97M-V": 0.42, "PBE0-D3(BJ)": 0.48, "r²SCAN-D4": 0.3, "LC-ωPBE-D3(BJ)": 0.32, "CCSD(T)": 0.36}, "agreement": "The 5 methods agree in sign, and span 0.18, or 43% of ωB97M-V's value. They share the structures and the model of the water, whose errors aren't in that spread.", "in_another_continuum": {"ωB97M-V in C-PCM": 0.39}}], "change_per_unit_of_pH_V": -0.059, "free_energy's_parts_kJ_per_mol, with H₂ as the reductant": {"ωB97M-V energy in a vacuum": -49.2, "ωB97M-V SMD solvation": -17.5, "B3LYP-D4 nuclear motion, with spin and symmetry": -14.1, "total with no outer waters": -80.7, "ωB97M-V change to the model with outer waters": 50.8, "total with 12 outer waters": -30.0}, "species": [{"species": "[Sn(C₂O₄)(OH)₂(H₂O)₂]", "spin": "singlet", "coordination_number": 6, "shape": "octahedral", "opposite_each_other": ["H₂O and H₂O", "OH and carboxyl O of C₂O₄", "OH and carboxyl O of C₂O₄"], "bonds_to_the_centre": [{"donor": "carboxyl O of C₂O₄", "B3LYP-D4_lengths_Å": [2.104, 2.105], "ωB97M-V_bond_orders": [0.43, 0.43]}, {"donor": "OH", "B3LYP-D4_lengths_Å": [1.994, 1.994], "ωB97M-V_bond_orders": [0.66, 0.66]}, {"donor": "H₂O", "B3LYP-D4_lengths_Å": [2.215, 2.215], "ωB97M-V_bond_orders": [0.32, 0.32]}], "ωB97M-V_charges_e": {"Sn": 2.01, "C₂O₄": -1.37, "OH, on average": -0.53, "H₂O, on average": 0.21}, "most_positive_proton": {"on": "O", "ωB97M-V_charge_e": 0.453, "B3LYP-D4_bond_length_Å": 0.975}, "ωB97M-V_levels_eV": {"highest filled": -10.369, "lowest empty": 0.115}, "ωB97M-V_dipole_D": 16.94, "ωB97M-V_SMD_solvation_energy_kJ_per_mol": -235.7, "CCSD_T1_diagnostic": 0.016, "B3LYP-D4_zero_point_energy_kJ_per_mol": 268.3, "symmetry_number": 2, "searched": {"relaxations by the learned potential": 440, "constitutions ranked by DFT": 36, "forms that DFT began to relax": 12}, "other_forms": [{"form": "[Sn(C₂O₄)(OH)₂(H₂O)₃]", "spin": "singlet", "shape": "pentagonal bipyramidal", "donors": {"carboxyl O of C₂O₄": 2, "H₂O": 3, "OH": 2}, "free_energy_above_it_with_no_outer_waters_kJ_per_mol": {"ωB97M-V": 15.2, "PBE0-D3(BJ)": 20.9, "r²SCAN-D4": 13.4, "LC-ωPBE-D3(BJ)": 23.2}}], "B3LYP-D4_harmonic_wavenumbers_cm⁻¹": "58 67 77 99 110 128 137 149 161 172 178 185 205 220 272 286 331 344 354 488 489 501 559 575 586 593 703 709 792 850 870 904 924 1272 1370 1573 1578 1727 1741 3704 3704 3770 3775 3778 3778", "B3LYP-D4_atoms_Å": "Sn 0.000 0.000 0.000; O 0.776 -1.936 0.272; C 1.941 -2.170 -0.253; O 2.536 -3.234 -0.188; C 2.570 -0.954 -1.012; O 1.838 0.118 -1.018; O 3.665 -1.055 -1.542; O -1.511 -0.514 1.195; O -0.409 1.841 -0.647; O 1.190 0.652 1.750; O -0.872 -0.840 -1.855; H -2.150 0.214 1.277; H -1.236 2.170 -0.256; H 0.682 1.054 2.478; H 1.927 1.260 1.556; H -1.137 -1.777 -1.821; H -1.633 -0.348 -2.215", "forms_compared_with_outer_waters": {"about": "Each is from its own search, and as DFT left it. Their free energies are by ωB97M-V and the learned potential's vibrations, and are unsure by about 10 kJ/mol. ", "forms": [{"form": "[Sn(C₂O₄)(OH)₂(H₂O)₂]", "spin": "singlet", "shape": "octahedral", "donors": {"carboxyl O of C₂O₄": 2, "OH": 2, "H₂O": 2}, "free_energy_kJ_per_mol": 0}, {"form": "[Sn(C₂O₄)(OH)₂(H₂O)₃]", "spin": "singlet", "shape": "pentagonal bipyramidal", "donors": {"carboxyl O of C₂O₄": 2, "H₂O": 3, "OH": 2}, "free_energy_kJ_per_mol": 26}]}, "its_clusters_with_outer_waters": [{"hydrogen_bonds_given_to_the_outer_waters": 5, "hydrogen_bonds_taken_from_them": 6, "ωB97M-V_charge_on_them_e": 0.14, "B3LYP-D4_bonds_to_the_centre_Å": {"carboxyl O of C₂O₄": [2.114, 2.14], "OH": [2.001, 2.029], "H₂O": [2.113, 2.157]}, "ωB97M-V_chemical_potential_less_that_with_no_outer_waters_kJ_per_mol": -29.1}], "the_first_cluster's_B3LYP-D4_atoms_Å": "Sn 0.000 0.000 0.000; O 1.349 -1.512 0.603; C 2.540 -1.466 0.113; O 3.391 -2.335 0.272; C 2.855 -0.189 -0.732; O 1.851 0.612 -0.883; O 3.978 -0.010 -1.187; O -1.389 -0.949 1.133; O -1.065 1.508 -0.773; O 0.690 1.118 1.711; O -0.264 -1.142 -1.759; H -2.262 -0.897 0.709; H -1.356 2.137 -0.072; H -0.040 1.151 2.398; H 0.888 2.091 1.481; H -0.709 -2.052 -1.711; H -0.445 -0.680 -2.642; O -1.271 -3.524 -1.544; H -1.209 -3.682 -0.568; H -2.216 -3.578 -1.755; O 1.724 -4.630 0.965; H 0.836 -4.226 1.088; H 2.328 -3.874 0.821; O -0.577 0.096 -4.028; H -1.454 -0.021 -4.424; H -0.520 1.059 -3.801; O -0.903 -3.630 1.157; H -1.085 -2.660 1.264; H -1.539 -4.089 1.726; O 1.515 -5.876 -1.491; H 1.613 -5.446 -0.606; H 2.188 -6.572 -1.500; O 1.910 3.313 -1.498; H 1.975 2.357 -1.282; H 1.170 3.328 -2.144; O -1.802 3.197 1.324; H -1.856 2.540 2.055; H -2.644 3.675 1.327; O -1.546 1.085 3.120; H -1.648 0.925 4.090; H -1.757 0.247 2.659; O 0.962 3.636 1.101; H -0.011 3.758 1.093; H 1.243 3.647 0.155; O -0.352 2.653 -3.049; H -1.028 3.284 -3.337; H -0.674 2.286 -2.176; O 4.470 2.463 -2.551; H 4.335 1.597 -2.114; H 3.656 2.953 -2.323; O -1.799 0.759 5.823; H -2.653 0.389 6.096; H -1.140 0.153 6.200"}, {"species": "[Sn(C₂O₄)(H₂O)₂]", "spin": "singlet", "coordination_number": 4, "shape": "distorted seesaw", "opposite_each_other": ["H₂O and H₂O"], "bonds_to_the_centre": [{"donor": "carboxyl O of C₂O₄", "B3LYP-D4_lengths_Å": [2.194, 2.201], "ωB97M-V_bond_orders": [0.43, 0.42]}, {"donor": "H₂O", "B3LYP-D4_lengths_Å": [2.502, 2.513], "ωB97M-V_bond_orders": [0.24, 0.24]}], "ωB97M-V_charges_e": {"Sn": 1.21, "C₂O₄": -1.47, "H₂O, on average": 0.13}, "most_positive_proton": {"on": "O", "ωB97M-V_charge_e": 0.43, "B3LYP-D4_bond_length_Å": 0.972}, "ωB97M-V_levels_eV": {"highest filled": -10.072, "lowest empty": 0.564}, "ωB97M-V_dipole_D": 15.83, "ωB97M-V_SMD_solvation_energy_kJ_per_mol": -191.6, "CCSD_T1_diagnostic": 0.0166, "B3LYP-D4_zero_point_energy_kJ_per_mol": 191.6, "symmetry_number": 2, "searched": {"relaxations by the learned potential": 220, "constitutions ranked by DFT": 31, "forms that DFT began to relax": 9}, "other_forms": [{"form": "[Sn(C₂O₄)(H₂O)₃]", "spin": "singlet", "shape": "square pyramidal", "donors": {"carboxyl O of C₂O₄": 2, "H₂O": 3}, "free_energy_above_it_with_no_outer_waters_kJ_per_mol": {"ωB97M-V": 7.3, "PBE0-D3(BJ)": 8.4, "r²SCAN-D4": 4.8, "LC-ωPBE-D3(BJ)": 11.3}}, {"form": "[Sn(C₂O₄)(H₂O)]", "spin": "singlet", "shape": "trigonal pyramidal", "donors": {"carboxyl O of C₂O₄": 2, "H₂O": 1}, "free_energy_above_it_with_no_outer_waters_kJ_per_mol": {"ωB97M-V": 4.3, "PBE0-D3(BJ)": 3.0, "r²SCAN-D4": 6.0, "LC-ωPBE-D3(BJ)": 1.6}}], "B3LYP-D4_harmonic_wavenumbers_cm⁻¹": "31i 53 58 68 85 102 143 155 161 177 226 248 349 377 387 486 502 505 511 577 771 850 890 1283 1390 1572 1573 1687 1703 3736 3740 3817 3821", "B3LYP-D4_atoms_Å": "Sn 0.000 0.000 0.000; O 0.520 2.060 -0.573; C 0.333 2.981 0.312; O 0.569 4.175 0.151; C -0.243 2.485 1.686; O -0.449 3.296 2.584; O -0.462 1.216 1.767; O 2.248 0.115 1.092; O -2.307 0.816 -0.573; H 2.942 -0.350 0.595; H 2.577 1.024 1.201; H -2.612 0.517 -1.447; H -2.380 1.785 -0.595", "forms_compared_with_outer_waters": {"about": "Each is from its own search, and as DFT left it. Their free energies are by ωB97M-V and the learned potential's vibrations, and are unsure by about 10 kJ/mol. ", "forms": [{"form": "[Sn(C₂O₄)(H₂O)₂]", "spin": "singlet", "shape": "seesaw", "donors": {"carboxyl O of C₂O₄": 2, "H₂O": 2}, "free_energy_kJ_per_mol": 0}, {"form": "[Sn(C₂O₄)(H₂O)₃]", "spin": "singlet", "shape": "square pyramidal", "donors": {"carboxyl O of C₂O₄": 2, "H₂O": 3}, "free_energy_kJ_per_mol": 12}]}, "its_clusters_with_outer_waters": [{"hydrogen_bonds_given_to_the_outer_waters": 4, "hydrogen_bonds_taken_from_them": 4, "ωB97M-V_charge_on_them_e": 0.07, "B3LYP-D4_bonds_to_the_centre_Å": {"carboxyl O of C₂O₄": [2.218, 2.218], "H₂O": [2.418, 2.456]}, "ωB97M-V_chemical_potential_less_that_with_no_outer_waters_kJ_per_mol": 3.6}], "the_first_cluster's_B3LYP-D4_atoms_Å": "Sn 0.000 0.000 0.000; O 0.700 1.951 -0.789; C 0.374 3.004 -0.134; O 0.728 4.153 -0.409; C -0.550 2.768 1.107; O -1.026 3.736 1.700; O -0.747 1.536 1.415; O 1.885 0.286 1.487; O -2.086 0.761 -1.049; H 2.618 -0.366 1.371; H 2.334 1.191 1.485; H -2.184 0.328 -1.933; H -2.854 0.448 -0.501; O 0.933 -0.016 4.034; H 1.293 0.073 3.116; H 1.650 -0.407 4.555; O -1.419 -1.431 4.152; H -1.340 -2.216 3.588; H -0.537 -0.987 4.097; O -4.112 -0.057 0.584; H -4.243 -1.015 0.527; H -3.718 0.097 1.481; O -2.835 0.586 2.919; H -2.089 0.964 2.398; H -2.421 -0.182 3.384; O 2.200 4.129 3.487; H 1.492 3.631 3.966; H 1.747 4.796 2.924; O 0.404 2.591 4.920; H -0.543 2.759 4.703; H 0.574 1.670 4.618; O 4.101 -1.324 1.312; H 4.363 -1.666 0.442; H 4.128 -2.093 1.903; O 3.220 2.545 1.525; H 4.068 2.143 1.820; H 2.895 3.105 2.276; O -2.193 -0.418 -3.523; H -3.083 -0.530 -3.893; H -1.832 -1.318 -3.482; O 1.135 5.984 1.674; H 0.922 5.381 0.925; H 1.873 6.525 1.355; O 5.475 1.012 2.113; H 5.065 0.149 1.883; H 5.712 0.934 3.050; O -2.235 3.114 4.132; H -2.594 2.225 3.934; H -1.886 3.406 3.259"}], "run_times": ["a search by a learned potential (OrbMol-v2, with a cheap continuum), with single points by B3LYP-D4 in C-PCM water in PySCF (20 atoms): 199 s on 16 vCPUs (Intel Xeon).", "relaxation of the likeliest forms by B3LYP-D4 in C-PCM water, in PySCF, 3 runs (19 to 20 atoms): 279 to 963 s each on 8 vCPUs (AMD EPYC, Intel Xeon).", "a search by a learned potential (OrbMol-v2, with a cheap continuum), with single points and forces by B3LYP-D4 in C-PCM water in PySCF, 2 runs (19 to 20 atoms): 298 to 435 s each on 16 vCPUs (AMD EPYC).", "a search by a learned potential (OrbMol-v2, with a cheap continuum), with single points by B3LYP-D4 in C-PCM water in PySCF (3 atoms): 18 s on 8 vCPUs (AMD EPYC).", "relaxation of the likeliest forms by B3LYP-D4 in C-PCM water, in PySCF (3 atoms): 17 s on 4 vCPUs (AMD EPYC).", "vibrations by B3LYP-D4 in C-PCM water, in PySCF, 3 runs (2 to 10 atoms): 5 to 260 s each on 4 vCPUs (AMD EPYC, Intel Xeon).", "def2-TZVPD single points in PySCF, in four functionals in SMD water, and in ωB97M-V also in C-PCM and a vacuum, 12 runs (2 to 20 atoms): 5 to 771 s each on 4 vCPUs (AMD EPYC, Intel Xeon).", "vibrations by B3LYP-D4 in C-PCM water, in PySCF, 4 runs (13 to 20 atoms): 151 to 435 s each on 16 vCPUs (AMD EPYC).", "a search of outer waters by a learned potential (OrbMol-v2, with a cheap continuum), 4 runs (49 to 56 atoms): 671 to 1,611 s each on 32 vCPUs (AMD EPYC, Intel Xeon).", "relaxation with outer waters by B3LYP-D4 in C-PCM water, in PySCF, 4 runs (49 to 56 atoms): 850 to 1,563 s each on 16 vCPUs (AMD EPYC, Intel Xeon).", "def2-TZVPD single points in PySCF, in three functionals in SMD water, 3 runs (52 to 56 atoms): 905 to 1,200 s each on 32 vCPUs (AMD EPYC, Intel Xeon).", "vibrations with outer waters by B3LYP-D4 in C-PCM water, in PySCF, 4 runs (49 to 53 atoms): 1,623 to 2,492 s each on 32 vCPUs (AMD EPYC, Intel Xeon).", "def2-TZVPD single points in PySCF, in three functionals in SMD water (49 atoms): 855 s on 16 vCPUs (AMD EPYC).", "relaxation by B3LYP-D4 in C-PCM water, in PySCF (2 atoms): 17 s on 4 vCPUs (AMD EPYC)."]}